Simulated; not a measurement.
{"formula": "Mo", "space_group": "Im-3m", "property": "the elastic constants, and the bulk, shear and Young's moduli", "method": {"name": "small strains, starting from the crystal as relaxed in MS2", "program": "VASP 6.6.1", "run_in": "MS2", "as_run": ["VASP strained the relaxed crystal, in MS2."], "in_general": "The cell is strained slightly along each independent direction, its atoms are relaxed, and the elastic constants are read from the stresses, in the ground state's own method and magnetic order. The moduli are Hill's means for a dense polycrystal at 0 K. They say how a perfect crystal gives at first, and nothing of when it yields or breaks. Our DFT code, VASP or ABINIT gives the forces and stresses, and our own scripts fit the constants to them. Outside our DFT code they also relax the atoms, and they correct VASP's stress for its cutoff."}, "notes": ["VASP strained the relaxed crystal, in MS2."], "values": {"bulk_modulus_in_GPa": 279, "shear_modulus_in_GPa": 132, "Young's_modulus_in_GPa": 341}, "structure": {"cell": {"a": 3.141}, "sites": [["Mo", "2a", 0, 0, 0]], "relaxed_in": "MS2", "starting_structure": "a measured one from the Crystallography Open Database"}, "notes_on_the_results": {"notes": ["Elastic constants in GPa (atoms relaxed under strains of about 2%): C₁₁ = 501, C₁₂ = 169, C₄₄ = 113.", "A polycrystal, by Hill's mean: bulk modulus 279 GPa, shear modulus 132 GPa, Young's modulus 341 GPa, Poisson's ratio 0.30."]}, "run_times": {"this_calculation": ["The learned potential PET-OMat, finite-difference Hessian to precondition DFT's relaxation, 2 runs (1 atom): 1 s each on 4 vCPUs (AMD EPYC).", "VASP, MS2 relaxation in a fixed cell for the elastic constants, 2 runs (1 atom, 30×30×30 k-mesh, 1 step): 2.5 to 2.8 min each on 16 vCPUs.", "Together these used 85 vCPU-minutes."]}}